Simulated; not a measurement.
{"subject": "cubic SrTiO₃ with F on 4.17% of the O sites (2.1×10²¹ cm⁻³)", "series": ["Dopants on 4.17% of the O sites of cubic SrTiO₃ (2.1×10²¹ cm⁻³)", "F on O in cubic SrTiO₃"], "host": {"name": "cubic SrTiO₃", "space_group": "Pm-3m", "conventional_vectors_ang": {"a": [3.907, 0.0, 0.0], "b": [0.0, 3.907, 0.0], "c": [0.0, 0.0, 3.907]}, "about": "Its lattice was relaxed beforehand in our DFT code, with r²SCAN. It's kept cubic, as at room temperature, though its octahedra would turn at 0 K.", "conduction_edge_at": "Γ", "valence_edge_at": "R"}, "cell": {"about": "One neutral dopant in a periodic cell with the undoped lattice, so the dopants form an ordered array, all of them substitutional, with no pairs, clusters or compensating defects. It doesn't show whether so much can be dissolved, or how much of it would be active in a real sample. In particular, one neutral dopant can't form a negative DX centre by taking another's electron.", "formula": "Sr8Ti8O23F", "nearest_dopants_apart_ang": 7.8, "vectors_ang": [[7.813, 0.0, 0.0], [0.0, 7.813, 0.0], [0.0, 0.0, 7.813]]}, "structure": {"method": "r²SCAN in VASP 6.6.1 (our patched build), on a k-mesh of 4×4×4, shifted off Γ, with our own optimiser. PBEsol first relaxed 6 starts with no symmetry in a cell of 80 atoms: the dopant on its site, with its neighbours moved out or in, with a bond broken in either of two ways, and shaken. r²SCAN then relaxed the lowest few there, each with the symmetry that it nearly had, and the best once more with no symmetry and a bond stretched. The lowest, and up to three others that might be lower at this concentration, were then relaxed in this cell. A form with less symmetry is taken only if it's lower by about 0.03 eV. In r²SCAN, a dopant whose valence differs from the replaced atom's began with a moment, and unless one is given lost it, or was lower without it. A hybrid's own relaxation, which wasn't run, might trap a carrier that this leaves free.", "site": "O site, beside 2 Ti", "point_group": "4/mmm", "keeps_the_site's_symmetry": true, "dopant's_move_ang": 0.0, "bonds_ang": ["Ti 2.052", "Ti 2.052"], "the_replaced_atom's_bonds_ang": ["Ti 1.953", "Ti 1.953"], "atoms_near_the_dopant_ang": ["F 0.000 0.000 0.000", "Ti 2.052 0.000 0.000", "Ti -2.052 0.000 0.000", "O 1.922 -1.934 0.000", "O 1.922 0.000 -1.934", "O 1.922 0.000 1.934", "O 1.922 1.934 0.000", "O -1.922 -1.934 0.000", "O -1.922 0.000 -1.934", "O -1.922 0.000 1.934", "O -1.922 1.934 0.000", "Sr 0.000 -1.983 -1.983", "Sr 0.000 -1.983 1.983", "Sr 0.000 1.983 -1.983", "Sr 0.000 1.983 1.983"], "notes": ["Some starts went lower by distorting the host throughout the cell, and those forms weren't taken."]}, "lattice_strain": {"method": "r²SCAN in VASP 6.6.1 (our patched build): the doped cell's stress, less the undoped cell's and corrected for the plane waves' cutoff and the forces left on its atoms, over the host's stiffness. This is the strain that would free the cell, to first order, averaged over the dopant's orientations. It includes the free carriers' own effect. The bands below are at the undoped lattice, and the gap's further change is the undoped host's under this strain, in r²SCAN.", "known_error": "Against measured lattices, for 17 dopants in Si, Ge, diamond, GaAs, GaSb and two oxides, the median error in the strain over the dopants' density was 0.25 Å³, or 9%, with every sign right, which passed our check. In those oxides, Nb's in SrTiO₃ was 1% too large, and Sn's in In₂O₃ 37% too small. It has no layered host.", "mean_linear_strain_percent": 0.19, "linear_strain_over_the_dopants'_density_ang3": 0.91, "gap's_further_change_eV": -0.013}, "bands": {"method": "Each method is a self-consistent run in VASP 6.6.1 (our patched build) on the structure above, with a Gaussian smearing of 0.08 eV and no spin–orbit coupling. Our own script unfolds its orbitals by projecting them on the host's Bloch states. A doped cell's band edge is where most of the weight of the host's edge state has gone, so the dopant's own states may lie in the gap beyond it. Where the dopant splits degenerate states, an edge or valley is the mean of those that fold onto one k-point of the cell. Changes are from the same cell with no dopant, and an edge's own shift is against the mean potential at the cores of the host's atoms beyond the dopant's neighbours. A share on an atom is that of the weight within all the atoms' spheres. Carriers count as free where over half of their orbital (or 35%, if that gives a whole number of them) lies on the host's few states nearest the edge, or nearly all on its nearest dozen, and the edge itself holds some. Two filled orbitals that share one such state evenly count as one. The plane waves reach 430 eV, with the PAW files F, O_GW, Sr_sv and Ti_sv. The undoped host's Fermi surface for that many carriers comes from fine k-meshes of its primitive cell, in the same method, at 0 K, and gives the rigid bands' values. The unfolded band's shift and slope at 2 pairs of k-points then give the values with the dopant, and those with the same carriers in a uniform background in its place. Those points lie away from the array's Bragg planes, on HSE06's surface for the nearest of 0.5, 1, 2 or 3 carriers in the cell. An ordered array also slows an orbital just by mixing in the host's states that it folds nearby, as a random alloy wouldn't. So the slope is divided by that which the same mixture of up to 14 of the nearest would have in the rigid bands. The Fermi level and the edges keep the array's repulsion between those states, except among nearly level ones, whose mean is taken. The optical mass is ne²/ε₀ωp², with ωp unscreened, so a measured plasma edge lies lower by about √ε∞. It has no enhancement by phonons. None of these functionals has the carriers' dynamical screening, which narrows a real doped crystal's gap, and only the hybrid has part of their exchange. The array folds host states near the conduction edge onto each other, and the dopant's self-consistent potential mixes them. The scattering potential is the root-mean-square matrix element between those that first become nearly level, about 0.09 eV from the edge and 0.80 Å⁻¹ apart, times the cell's volume. Where a second band is nearly level at the same wavevector, the mean includes the element with it too, which may be zero by symmetry. In the Born approximation the rate of scattering between them goes as its square. It isn't a mobility, and says nothing of scattering between other states. It's left out where the dopant mixes them strongly with further levels.", "known_error": "The masses missed our check against measured plasma energies: for 10 pairs of host and dopant, HSE06's median error was 32%, and the meta-GGAs' 19 to 34%. In HSE06, Mo in In₂O₃ got no mass, and counts as a miss. P in Ge was within 1%, Sn in In₂O₃ about 10% too light, C in GaAs 45% too heavy, and Nb in SrTiO₃ 65% too light. Two labs' masses for Al in ZnO themselves differ by a factor of 1.8. The rise of the absorption edge, or of the Fermi level over the valence edge, missed our check: for 10 donors in oxides and GaN, HSE06's was always above the measured one, by a median of 0.24 eV, or 82%, and the meta-GGAs' by 0.23 to 0.29 eV. It had the right order in 39 of the 41 pairs of one lab's samples that differ by over 0.05 eV. The gap's narrowing by carriers missed our check: for Si in β-Ga₂O₃ and Zn in GaAs, HSE06 gave only about 12% of that inferred from measurements, and the meta-GGAs about 5%. In our tests on F in ZnO and Al in Si, a cutoff of 620 eV with finer grids moved the meta-GGAs' change of gap, Fermi level and mass by at most 1%. For Al in 54 atoms of Si, a finer k-mesh moved HSE06's by 3%, 1% and under 1%. The array's shape matters. For 147 dopants in two shapes of cell, scaled to one concentration, r²SCAN's change of gap differed by a median of 0.012 eV (28% of it), and for one in ten by over 0.04 eV, or more than its own size. Between two shapes of cell, for 120 donors and acceptors in r²SCAN, the dopant's effect on the Fermi level differed by a median of 0.006 eV (2% of its depth), and for one in ten by over 0.04 eV (9%). Its effect on the mass differed by under 4% of the mass for nine in ten.", "HSE06, a screened hybrid": {"k_mesh": "3×3×3, through Γ", "spin": "It was started with a moment, and the array's moments are all parallel. An edge's level is the two spins' mean.", "outcome": "Each dopant gives 1 free electron to the host's conduction band, or 2.1×10²¹ cm⁻³.", "moment_bohr_magnetons": {"in_the_dopant's_sphere": 0.0, "in_its_neighbours'": 0.02}, "undoped_gap_eV": 3.307, "gap_change_eV": 0.157, "conduction_edge": {"shift_eV": 0.072, "weight_kept_percent": 95, "on_the_dopant_percent": 0.0, "minority_spin_over_majority_eV": 0.051}, "valence_edge": {"shift_eV": -0.085, "weight_kept_percent": 84, "on_the_dopant_percent": 0.1, "split_in_the_majority_spin_between": [{"shift_eV": -0.497, "weight_percent": 11}, {"shift_eV": -0.368, "weight_percent": 11}, {"shift_eV": -0.071, "weight_percent": 40}, {"shift_eV": 0.001, "weight_percent": 33}], "minority_spin_over_majority_eV": -0.01}, "free_electrons": {"with_the_dopant": {"fermi_level_above_the_conduction_edge_eV": 0.244, "fermi_level_above_the_valence_edge_eV": 3.708, "optical_mass_in_electron_masses": 0.777, "unscreened_plasma_energy_eV": 1.93}, "undoped_in_a_uniform_background": {"gap_change_eV": 0.125, "fermi_level_above_the_conduction_edge_eV": 0.262, "optical_mass_in_electron_masses": 0.713, "unscreened_plasma_energy_eV": 2.01}, "undoped_with_rigid_bands": {"fermi_level_above_the_conduction_edge_eV": 0.242, "optical_mass_in_electron_masses": 0.727, "unscreened_plasma_energy_eV": 1.99, "states_at_the_fermi_level_per_eV_cm3": 1.5e+22}}, "band_at_the_fermi_surface": {"slope_over_the_undoped_band's": 0.93, "at_each_pair_of_k_points": [0.96, 0.91], "with_only_the_seven_nearest_put_down_to_the_array": 0.93, "with_the_array's_own_slowing": 0.93, "weight_kept_percent": 95, "on_the_dopant_percent": 0.1, "on_the_replaced_atom_when_undoped_percent": 0.1}, "scattering_potential_for_electrons_eV_ang3": 19.0}, "r²SCAN, a meta-GGA": {"k_mesh": "6×6×6, shifted off Γ", "spin": "It was started with a moment, and lost it.", "outcome": "Each dopant gives 1 free electron to the host's conduction band, or 2.1×10²¹ cm⁻³.", "undoped_gap_eV": 2.279, "gap_change_eV": 0.209, "conduction_edge": {"shift_eV": 0.128, "weight_kept_percent": 97, "on_the_dopant_percent": 0.0}, "valence_edge": {"shift_eV": -0.081, "weight_kept_percent": 85, "on_the_dopant_percent": 0.1, "split_between": [{"shift_eV": -0.483, "weight_percent": 10}, {"shift_eV": -0.362, "weight_percent": 12}, {"shift_eV": -0.073, "weight_percent": 41}, {"shift_eV": 0.006, "weight_percent": 33}]}, "free_electrons": {"with_the_dopant": {"fermi_level_above_the_conduction_edge_eV": 0.208, "fermi_level_above_the_valence_edge_eV": 2.696, "optical_mass_in_electron_masses": 0.864, "unscreened_plasma_energy_eV": 1.83}, "undoped_in_a_uniform_background": {"gap_change_eV": 0.177, "fermi_level_above_the_conduction_edge_eV": 0.227, "optical_mass_in_electron_masses": 0.789, "unscreened_plasma_energy_eV": 1.91}, "undoped_with_rigid_bands": {"fermi_level_above_the_conduction_edge_eV": 0.22, "optical_mass_in_electron_masses": 0.782, "unscreened_plasma_energy_eV": 1.92, "states_at_the_fermi_level_per_eV_cm3": 1.6e+22}, "rigid_bands'_change_with_spin_orbit_coupling": {"fermi_level's_depth_eV": 0.01, "optical_mass_percent": 0}}, "band_at_the_fermi_surface": {"slope_over_the_undoped_band's": 0.9, "at_each_pair_of_k_points": [0.94, 0.88], "with_only_the_seven_nearest_put_down_to_the_array": 0.9, "with_the_array's_own_slowing": 0.9, "weight_kept_percent": 97, "on_the_dopant_percent": 0.1, "on_the_replaced_atom_when_undoped_percent": 0.1}, "scattering_potential_for_electrons_eV_ang3": 11.0, "notes": ["It may also have a state with a moment, as another method does. Their energies weren't compared."]}, "TASK, a meta-GGA made for band gaps": {"k_mesh": "6×6×6, shifted off Γ", "spin": "It was started with a moment, and lost it.", "outcome": "Each dopant gives 1 free electron to the host's conduction band, or 2.1×10²¹ cm⁻³.", "undoped_gap_eV": 2.708, "gap_change_eV": 0.257, "conduction_edge": {"shift_eV": 0.15, "weight_kept_percent": 97, "on_the_dopant_percent": 0.0}, "valence_edge": {"shift_eV": -0.107, "weight_kept_percent": 87, "on_the_dopant_percent": 0.3, "split_between": [{"shift_eV": -0.477, "weight_percent": 14}, {"shift_eV": -0.348, "weight_percent": 8}, {"shift_eV": -0.071, "weight_percent": 40}, {"shift_eV": 0.005, "weight_percent": 33}]}, "free_electrons": {"with_the_dopant": {"fermi_level_above_the_conduction_edge_eV": 0.192, "fermi_level_above_the_valence_edge_eV": 3.157, "optical_mass_in_electron_masses": 0.896, "unscreened_plasma_energy_eV": 1.8}, "undoped_in_a_uniform_background": {"gap_change_eV": 0.203, "fermi_level_above_the_conduction_edge_eV": 0.21, "optical_mass_in_electron_masses": 0.805, "unscreened_plasma_energy_eV": 1.89}, "undoped_with_rigid_bands": {"fermi_level_above_the_conduction_edge_eV": 0.203, "optical_mass_in_electron_masses": 0.801, "unscreened_plasma_energy_eV": 1.9, "states_at_the_fermi_level_per_eV_cm3": 1.7e+22}}, "band_at_the_fermi_surface": {"slope_over_the_undoped_band's": 0.89, "at_each_pair_of_k_points": [0.95, 0.86], "with_only_the_seven_nearest_put_down_to_the_array": 0.89, "with_the_array's_own_slowing": 0.89, "weight_kept_percent": 96, "on_the_dopant_percent": 0.1, "on_the_replaced_atom_when_undoped_percent": 0.1}, "scattering_potential_for_electrons_eV_ang3": 9.0, "notes": ["It may also have a state with a moment, as another method does. Their energies weren't compared."]}, "LAK, a meta-GGA made for gaps and bonding": {"k_mesh": "6×6×6, shifted off Γ", "spin": "It was started with a moment, and lost it.", "outcome": "Each dopant gives 1 free electron to the host's conduction band, or 2.1×10²¹ cm⁻³.", "undoped_gap_eV": 2.488, "gap_change_eV": 0.216, "conduction_edge": {"shift_eV": 0.126, "weight_kept_percent": 97, "on_the_dopant_percent": 0.0}, "valence_edge": {"shift_eV": -0.09, "weight_kept_percent": 88, "on_the_dopant_percent": 0.1, "split_between": [{"shift_eV": -0.495, "weight_percent": 8}, {"shift_eV": -0.372, "weight_percent": 14}, {"shift_eV": -0.075, "weight_percent": 41}, {"shift_eV": 0.006, "weight_percent": 33}]}, "free_electrons": {"with_the_dopant": {"fermi_level_above_the_conduction_edge_eV": 0.201, "fermi_level_above_the_valence_edge_eV": 2.905, "optical_mass_in_electron_masses": 0.9, "unscreened_plasma_energy_eV": 1.79}, "undoped_in_a_uniform_background": {"gap_change_eV": 0.181, "fermi_level_above_the_conduction_edge_eV": 0.221, "optical_mass_in_electron_masses": 0.823, "unscreened_plasma_energy_eV": 1.87}, "undoped_with_rigid_bands": {"fermi_level_above_the_conduction_edge_eV": 0.214, "optical_mass_in_electron_masses": 0.817, "unscreened_plasma_energy_eV": 1.88, "states_at_the_fermi_level_per_eV_cm3": 1.7e+22}}, "band_at_the_fermi_surface": {"slope_over_the_undoped_band's": 0.91, "at_each_pair_of_k_points": [0.95, 0.88], "with_only_the_seven_nearest_put_down_to_the_array": 0.91, "with_the_array's_own_slowing": 0.9, "weight_kept_percent": 97, "on_the_dopant_percent": 0.1, "on_the_replaced_atom_when_undoped_percent": 0.1}, "scattering_potential_for_electrons_eV_ang3": 13.0, "notes": ["It may also have a state with a moment, as another method does. Their energies weren't compared."]}}, "run_times": ["PBEsol relaxation of a doped cell in VASP, 6 runs (80 atoms): 965 to 2,198 s each on 8 vCPUs (AMD EPYC, Intel Xeon).", "r²SCAN relaxation of a doped cell in VASP, 2 runs (80 atoms): 1,180 to 4,572 s each on 32 vCPUs (AMD EPYC, Intel Xeon).", "r²SCAN relaxation of a doped cell in VASP (40 atoms): 804 s on 8 vCPUs (AMD EPYC).", "r²SCAN bands of the doped cell in VASP (40 atoms): 499 s on 16 vCPUs (AMD EPYC).", "r²SCAN relaxation of a doped cell in VASP (40 atoms): 168 s on 16 vCPUs (AMD EPYC).", "r²SCAN stress of the doped cell in VASP (40 atoms): 1,184 s on 16 vCPUs (AMD EPYC).", "r²SCAN stress of the undoped cell in VASP (40 atoms): 393 s on 16 vCPUs (AMD EPYC).", "r²SCAN bands of the doped cell in VASP (40 atoms): 550 s on 32 vCPUs (AMD EPYC).", "r²SCAN bands of the undoped cell in VASP (40 atoms): 291 s on 16 vCPUs (AMD EPYC).", "r²SCAN bands of the undoped cell with carriers in a uniform background in VASP (40 atoms): 256 s on 16 vCPUs (AMD EPYC).", "TASK bands of the doped cell in VASP (40 atoms): 853 s on 32 vCPUs (AMD EPYC).", "TASK bands of the undoped cell in VASP (40 atoms): 344 s on 16 vCPUs (AMD EPYC).", "TASK bands of the undoped cell with carriers in a uniform background in VASP (40 atoms): 727 s on 16 vCPUs (AMD EPYC).", "LAK bands of the doped cell in VASP (40 atoms): 767 s on 32 vCPUs (AMD EPYC).", "LAK bands of the undoped cell in VASP (40 atoms): 421 s on 16 vCPUs (AMD EPYC).", "LAK bands of the undoped cell with carriers in a uniform background in VASP (40 atoms): 198 s on 16 vCPUs (AMD EPYC).", "HSE06 bands of the doped cell in VASP (40 atoms): 7,101 s on 32 vCPUs (Intel Xeon).", "HSE06 bands of the undoped cell in VASP (40 atoms): 2,588 s on 32 vCPUs (AMD EPYC).", "HSE06 bands of the undoped cell with carriers in a uniform background in VASP (40 atoms): 2,263 s on 32 vCPUs (Intel Xeon)."]}